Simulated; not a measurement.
{"formula": "Cu2HgSnSe2S2", "space_group": "Fmm2", "property": "elastic stiffness", "method": {"name": "r²SCAN, from the stresses under strains of about 2% with the atoms relaxed, at 0 K", "program": "dft", "known_error": "In our tests of r²SCAN on semiconductors and insulators without moments, the bulk modulus was typically 6% from the measured one (167 crystals), and the shear modulus 4%, mostly too high (57)."}, "notes": ["The constants are the independent ones, in Voigt's notation, with x along a and y in the plane of a and b.", "The first three moduli are a polycrystal's, as Hill's means of Reuss's and Voigt's bounds, and they give the sound speeds and the Debye temperature. The hydrostatic bulk modulus is a single crystal's, in the limit of zero pressure. The minimum conductivity is Cahill's estimate of what vibrations alone would carry in the same solid fully disordered, at high temperature, and isn't the crystal's.", "An elastically stable crystal can still have unstable vibrations.", "The values leave out spin–orbit coupling.", "The remaining notes are on the crystal's structure and ground state.", "r²SCAN puts Cu's and Ag's filled d levels too high, so such a compound's gap is typically 0.6 to 1.1 eV too narrow, and can close."], "caution": "Some of these results are doubtful; see the notes after them.", "structure": {"cell": {"a": 8.085, "b": 8.092, "c": 11.226}, "sites": [["Cu", "8b", 0.25, 0.25, 0], ["Hg", "4a", 0, 0, 0.2313], ["Sn", "4a", 0, 0, 0.7334], ["Se", "8c", 0, 0.2435, 0.8793], ["S", "8d", 0.2387, 0, 0.5965]], "relaxed_in": "r²SCAN", "starting_structure": "a calculated one from the Open Quantum Materials Database"}, "values": {"bulk_modulus_GPa": 64.7, "shear_modulus_GPa": 22.5, "young_modulus_GPa": 60.6, "poisson_ratio": 0.34, "elastically_stable": true, "elastic_constants_GPa": {"C11": 99.2, "C12": 34.5, "C13": 56.1, "C22": 110, "C23": 54.5, "C33": 83.8, "C44": 30.8, "C55": 28.3, "C66": 13.6}, "density_g_per_cm3": 6.05, "hydrostatic_bulk_modulus_GPa": 64.7, "bulk_modulus_bounds_GPa": [64.7, 64.7], "shear_modulus_bounds_GPa": [20.7, 24.4], "universal_anisotropy_index": 0.88, "bulk_over_shear_modulus": 2.87, "young_moduli_along_x_y_z_GPa": [61.6, 74.1, 39.5], "linear_compressibilities_along_x_y_z_per_TPa": [5.52, 4.86, 5.08], "longitudinal_sound_speed_km_per_s": 3.96, "transverse_sound_speed_km_per_s": 1.93, "mean_sound_speed_km_per_s": 2.17, "debye_temperature_K": 227, "minimum_lattice_thermal_conductivity_W_per_m_K": 0.54}, "ground_state": {"method": "r²SCAN", "program": "dft", "energy_above_hull_meV_per_atom": 25, "magnetic_order": "none"}, "notes_on_the_results": {"notes": ["A strain moves atoms by up to 0.11 Å, so a constant may depend on the strain's size. In one such metal, a shear constant was two fifths lower at a third of the strain, and in another it hardly changed."]}, "run_times": {"this_property": ["r²SCAN relaxation in a fixed cell for the elastic constants, 15 runs (8 atoms, 12×12×12 k-mesh): from 97 s (3 steps) to 6.8 min (7 steps) on 16 vCPUs (AMD EPYC), summing to 69 min.", "r²SCAN single point for the elastic constants (8 atoms, 12×12×12 k-mesh): 24 s on 16 vCPUs (AMD EPYC).", "Together these used 19 vCPU-hours."]}}